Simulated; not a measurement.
{"formula": "Mg6ZnMnO8", "space_group": "P4/mmm", "property": "lattice thermal conductivity", "of": {"temperature_K": 300}, "method": {"name": "the phonons' Boltzmann equation with three-phonon, four-phonon and isotope scattering but none by spins, and wave-like tunnelling between branches, on forces from r²SCAN+U", "program": "The DFT code, phono3py 4.13 and FourPhonon 1.3, with our own scripts for the force constants", "known_error": "In our test of r²SCAN near 300 K on 44 crystals that are bonded in three dimensions, it lay typically 13% above single crystals' measured values and 50% above polycrystals', and one in ten was off by a factor of 2. None of those was a metal or a magnet, or held hydrogen."}, "notes": ["Mg and Zn are ordered here on sites with like surroundings, over which a real sample may mix them at random. The conductivity is the ordered model's. Scattering by disorder is left out, so the disordered alloy's may be several times lower, above all where it mixes unlike masses.", "The conductivity is a mean over directions, for the perfect lattice as it is at 0 K, whether or not that survives to this temperature.", "The force constants were fitted to the forces in 34 randomly displaced supercells, with Born charges found by perturbation theory with PBEsol+U, on the crystal as relaxed in that, with a U of 3.9 eV on Mn.", "The forces are those of the antiferromagnetic state that was calculated, at 0 K. Heat that the spins carry is left out, and so is their scattering of phonons. That scattering would lower the lattice's part, above all where the spins are disordered. In our test at 300 K, MnF₂, MnO and MnTe, and NiO and Fe₂O₃ with a U, came out at 0.7 to 1.4 times their measured conductivities, but Cr₂O₃ at 3.4 times.", "The strongest bonds set the cubic forces' share, which says little of a loosely held atom.", "The carriers' medians are weighted by the heat that each mode carries, and that of the free path needn't be the product of the other two. These medians follow whichever modes still carry the heat, so more scattering can raise them.", "Branches are counted from the lowest at each wavevector.", "The phonons' mesh has 405 wavevectors, and a listed mode's share of the heat is that of all its equivalent wavevectors together. The modes nearest Γ also stand for the longer waves that the mesh misses, so their shares, and those of the lowest frequencies, depend on the mesh.", "Tunnelling between branches is in the conductivity, and is left out of the shares of the heat and of the medians.", "This cell is nearly made up of copies of a smaller one, whose branches it folds together, so tunnelling's share isn't settled. In our test, on structures that a learned potential relaxed and with its forces, practically pure MgO, Si and AlN in cells of 16 to 64 atoms got 11 to 25% less conductivity than in their own cells, and up to 22% of it counted as tunnelling, against under 1%.", "An element's sites are numbered in the order in which the structure lists them.", "The heat capacity and the diffusivity too are the vibrations' alone.", "Wavevectors q are in the reciprocal axes of the conventional cell.", "The remaining notes are on the crystal's structure and ground state.", "In our tests on oxides of divalent Mn or Ni, the gap in r²SCAN with a U was mostly too narrow, by up to 1.8 eV.", "r²SCAN+U can choose the wrong magnetic order, or give one to a crystal that really has none."], "values": {"conductivity_W_per_m_K": 21, "conductivity_by_axis_W_per_m_K": {"a": 21, "b": 21, "c": 21}, "isotopically_pure_conductivity_W_per_m_K": 22, "conductivity_in_100_nm_grains_W_per_m_K": 9.3, "conductivity_by_axis_within_one_100_nm_grain_W_per_m_K": {"a": 9.6, "b": 9.6, "c": 8.5}, "frequency_below_which_heat_is_carried_in_100_nm_grains_cm-1": {"50%": 147, "90%": 369}, "percent_of_heat_by_the_lowest_three_branches_in_100_nm_grains": 49, "lattice_thermal_diffusivity_mm2_per_s": 6.3, "isochoric_heat_capacity_MJ_per_m3_K": 3.34, "heat_carriers": {"median_free_path_nm": 160, "median_speed_km_per_s": 5.3, "median_lifetime_ps": 35, "percent_of_heat_capacity_that_carries_half_the_heat": 0.18}, "frequency_below_which_heat_is_carried_cm-1": {"50%": 68, "90%": 302}, "percent_of_heat_by_frequency_cm-1": {"0 to 50": 36, "50 to 100": 25, "100 to 150": 17, "150 to 200": 3, "200 to 250": 3, "250 to 300": 6, "300 to 350": 5, "350 to 400": 2, "over 400": 3}, "percent_of_heat_by_branch": {"1": 25, "2": 43, "3": 9, "4": 2, "5": 2, "6": 0, "7 to 48": 19}, "modes_that_carry_the_most_heat": [{"branch": 1, "at": "q = (1/9, 0, 0)", "equivalent_wavevectors": 4, "frequency_cm-1": 48, "speed_km_per_s": 5.3, "lifetime_ps": 160, "percent_of_heat": 11.9}, {"branch": 2, "at": "q = (1/9, 0, 0)", "equivalent_wavevectors": 4, "frequency_cm-1": 48, "speed_km_per_s": 5.4, "lifetime_ps": 140, "percent_of_heat": 10.7}, {"branch": 2, "at": "q = (1/9, 0, 1/5)", "equivalent_wavevectors": 8, "frequency_cm-1": 65, "speed_km_per_s": 5.3, "lifetime_ps": 79, "percent_of_heat": 9.2}, {"branch": 1, "at": "q = (0, 0, 1/5)", "equivalent_wavevectors": 2, "frequency_cm-1": 44, "speed_km_per_s": 5.4, "lifetime_ps": 210, "percent_of_heat": 6.8}, {"branch": 2, "at": "q = (0, 0, 1/5)", "equivalent_wavevectors": 2, "frequency_cm-1": 44, "speed_km_per_s": 5.4, "lifetime_ps": 210, "percent_of_heat": 6.8}, {"branch": 2, "at": "q = (1/9, 1/9, 0)", "equivalent_wavevectors": 4, "frequency_cm-1": 68, "speed_km_per_s": 5.3, "lifetime_ps": 61, "percent_of_heat": 3.7}, {"branch": 3, "at": "q = (1/9, 0, 1/5)", "equivalent_wavevectors": 8, "frequency_cm-1": 100, "speed_km_per_s": 7.9, "lifetime_ps": 10, "percent_of_heat": 2.7}, {"branch": 2, "at": "q = (1/9, 0, 2/5)", "equivalent_wavevectors": 8, "frequency_cm-1": 96, "speed_km_per_s": 4.7, "lifetime_ps": 27, "percent_of_heat": 1.9}], "heat_capacity_weighted_anharmonic_linewidth_percent_of_frequency": 1.4, "cubic_forces_at_classical_thermal_displacements_percent_of_harmonic": 14, "four_phonon_percent_of_heat_carrying_phonons_scattering": 7, "tunnelling_percent_of_conductivity": null}, "structure": {"cell": {"a": 4.256, "c": 8.495}, "sites": [["Mg", "1a", 0, 0, 0], ["Mg", "1b", 0, 0, 0.5], ["Mg", "4i", 0, 0.5, 0.247], ["Zn", "1c", 0.5, 0.5, 0], ["Mn", "1d", 0.5, 0.5, 0.5], ["O", "2e", 0, 0.5, 0.5], ["O", "2f", 0, 0.5, 0], ["O", "2g", 0, 0, 0.2499], ["O", "2h", 0.5, 0.5, 0.2441]], "relaxed_in": "r²SCAN+U (U = 1.7 eV on Mn)", "starting_structure": "a calculated one from the Materials Project"}, "ground_state": {"method": "r²SCAN+U", "program": "dft", "energy_above_hull_meV_per_atom": 26, "magnetic_order": "antiferromagnetic"}, "notes_on_the_results": {"notes": ["The conductivity would be 8% higher without four-phonon scattering, and unchanged in the relaxation-time approximation.", "Our own correction for the longest sound waves, which phono3py's mesh samples poorly, gives 22% of the conductivity.", "The grains' walls are taken to scatter every phonon. The conductivity in grains includes 0.78 W/(m K) of tunnelling, which was calculated again with the walls' scattering added to the modes' widths. The values by axis within one grain include tunnelling.", "Tunnelling isn't calculated again for the mean values without four-phonon scattering and with one isotope of each element, but is held at 0.78 W/(m K).", "By the fitted force constants, the lowest optical mode at Γ is 148 cm⁻¹, moving the atoms mostly perpendicular to c, with 56% of its kinetic energy on Zn and 25% on Mn; and the lowest mode of the waves that double the cell, at Z, is 98 cm⁻¹, moving the atoms mostly perpendicular to c, with 50% of its kinetic energy on Zn, 28% on Mg (18% on Mg3) and 22% on O (12% on O2). A mode can be low because its atoms are heavy, so these shares needn't show which atom is held most loosely.", "A separate calculation of its harmonic spectrum, by frozen waves, found no imaginary mode at its own wavevectors."]}, "run_times": {"this_property": ["Drawing of randomly displaced supercells: 2 s on 4 vCPUs (AMD EPYC).", "r²SCAN+U single point, 38 runs (spin-polarised): from 12 s (96 atoms, 4 k-points) to 69 s (160 atoms, 6 k-points) on 16 vCPUs (AMD EPYC), summing to 19 min.", "PBEsol+U single point, 2 runs (32 atoms, spin-polarised): 14 s (36 k-points) and 31 s (108 k-points) on 4 vCPUs (AMD EPYC).", "PBEsol+U relaxation (32 atoms, 36 k-points, spin-polarised, 5 steps): 10 s on 16 vCPUs (AMD EPYC).", "PBEsol+U single point with band energies, 2 runs (32 atoms, 108 k-points, spin-polarised): 15 s (bands at 22 k-points) and 27 s (bands at 64 k-points) on 16 vCPUs (AMD EPYC).", "PBEsol+U DFPT permittivity and Born charges with their ground state (32 atoms, 64 k-points, further k-points of its own for the field's response, spin-polarised): 65 s on 16 vCPUs (AMD EPYC).", "phono3py and FourPhonon, phonon Boltzmann transport with three-phonon scattering and randomly sampled four-phonon processes, after a fit of force constants to given forces (16 atoms, 405 three-phonon q-points): 3.2 min on 16 vCPUs (AMD EPYC).", "Together these used 6.6 vCPU-hours."]}}